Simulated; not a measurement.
{"material": "amorphous SiO₂/largely crystalline HfO₂ with an oxide layer of 75% Sc and 25% Ba", "family": "dipole layers between amorphous silica and largely crystalline hafnia", "design": {"dopant": "Ba", "codopant": "Sc", "share": 75}, "added_cations_1e14_per_cm2": {"Ba": 1.81, "Sc": 5.44}, "method": "Learned potentials made this structure. NEP89 quenched the two films, and PET-MAD relaxed them, and then, with every mass set to 25 u, melted the middle of the stack at 5000 K, held it at 3200 K for 4.5 ps, cooled it to 1400 K in 9 ps and then to 100 K, and relaxed it. r²SCAN in our DFT code at 500 eV (PAW, Γ point, dipole correction) then relaxed it for up to 12 steps, towards 0.12 eV/Å. Atoms tagged 0 stayed where the potentials put them, and those tagged 2 moved as one body. The undoped stacks' and crystalline oxides' values were calculated beforehand in our DFT code, with the same PAW files. A threshold shift is the vacuum step of a blank, which is the same stack with a layer of HfO₂, less this stack's.", "check_against_measurements": {"summary": "This method missed its check against measured shifts twice. At first, against the stack with no layer, only three of La, Al, Y, Mg and Sc had the right sign, where four were asked. The blank was brought in after that, and Ti, Ta, Sr and three lanthanides were tried, the last with Y standing in for them in the melt. Differences between layers were then 0.32 V off (root mean square), where 0.25 was allowed and predicting no change gives 0.44. Against the blank, ten of the 11 shifts were too negative, and two of the three measured as positive weren't reproduced. The most negative shift was about twice the largest reported for it, and for the four new elements with negative measured shifts, differences were no better than predicting none. So the check supports a large change's direction, and not its size. Most measured doses are unknown, and two values are inferred from abstracts. The other elements, and the gap, thickness and energy, are unchecked.", "properties": {"threshold shift": {"bar": "missed, with differences between layers 0.32 V off, where 0.25 was allowed and predicting no change gives 0.44, and two of three measured positive shifts not reproduced", "least_change_taken_as_resolved": "0.75 V"}}}, "limits": "There is no silicon channel, gate metal or fixed charge, and the layer was put at the interface by hand. The potentials have no explicit long-range electrostatics. PET-MAD's energies favour large dipoles more than r²SCAN's do, so it probably exaggerates differences between layers. The slab's free faces can set its gap. The melt's height is fixed by an assumed volume for each oxide, which the added thickness mostly repeats.", "zero_of_the_shifts": "The blank only adds HfO₂ to HfO₂, which should shift nothing, yet its vacuum step lies 0.26 ± 0.05 V from that of the stack with no layer, for an unknown cause. So the zero of these shifts is unsure by about that much, and those from the blank were mostly more negative than the measured ones.", "cells": 128, "threshold_shift_V": {"mean": -0.555, "standard_error": 0.081}, "added_thickness_angstrom": {"mean": 2.38, "standard_error": 0.022}, "slab_gap_r2SCAN_plus_HSE06_opening_eV": {"mean": 4.943, "standard_error": 0.075}, "energy_per_cation_from_crystalline_oxide_eV": {"mean": -0.338, "standard_error": 0.029}, "single_cells_shifts_V": [-0.99, -2.01, -0.78, -2.8, -1.58, -0.19, -0.59, 0.81, -0.17, 0.73, -0.14, -2.09, -1.57, -2.94, 0.08, -1.24, -1.1, -1.16, 1.04, 0.97, -2.28, -0.04, -1.05, -0.58, -0.68, 0.43, -0.53, -1.2, -1.15, -0.61, 1.09, -2.42, -0.42, 0.64, 0.67, -1.29, -1.33, -0.57, -0.87, -0.04, 0.63, -0.34, -2.38, -0.89, -0.11, 1.04, -1.29, 0.29, 0.81, 0.29, -0.62, -0.85, -0.95, -0.15, 0.45, 0.28, -0.75, -1.28, -2.11, -1.44, 0.61, -0.48, 0.49, -0.42, -0.93, -2.39, -0.5, -0.65, -0.33, -1.26, 0.16, -0.68, -0.1, 1.38, -0.66, -3.42, -1.37, -1.01, -1.16, -0.52, -0.66, 0.55, -0.79, -0.63, -0.54, -0.85, -0.55, 0.05, -0.72, -0.23, 0.35, -0.29, 0.46, 0.38, -0.29, -0.4, -1.83, -0.08, -0.6, -1.61, -0.51, -0.97, 0.79, -1.01, -0.16, -0.02, 0.33, 0.38, -0.49, -1.0, -0.09, -1.04, -0.7, -0.06, -0.65, 0.55, -0.03, -0.28, 0.76, -0.66, -3.14, 0.35, -0.69, -0.98, -0.65, -1.05, -0.87, -0.31], "report": "Means over 128 cells, each ± its standard error. Learned potentials melted, quenched and relaxed them, and r²SCAN relaxed their middles further.\nThreshold shift from the blank: −0.56 ± 0.08 V. Single cells scatter by 0.91 V, with quartiles of −1.01, −0.58 and −0.03 V.\nThat is a dipole of −0.20 ± 0.03 D for each added cation, counted positive where the hafnia's side is positive.\nFrom the stack with no layer, the shift would be −0.29 ± 0.08 V. The check against measurements didn't settle which zero is better.\nFormal ionic charges on the same atoms, with no electronic screening, would give −0.94 ± 0.30 V from the blank.\nIn 4 of the cells, HSE06 at fixed atoms moves the shift by −0.05 ± 0.01 V. That isn't included.\nNo measured shift was compared for Ba.\nMeasured with Sc alone, in other stacks: −0.05 V for a whole film of its oxide, with fixed charge taken out (Adachi et al., ECS Transactions 11(4), 157, 2007).\nBa: effective coordination number 5.7, with Ba–O bonds of 2.74 Å. Of its oxygens, 57% also bind Si and 48% Hf. Its depths have a standard deviation of 1.9 Å.\nSc: effective coordination number 4.8, with Sc–O bonds of 2.06 Å. Of its oxygens, 42% also bind Si and 60% Hf. Its depths have a standard deviation of 1.9 Å.\nAgainst the stack with no layer, Si–O–Si bridges change by −2.0 ± 0.2 a cell, and oxygens on just one Si by +4.1 ± 0.3. Against the blank, whose HfO₂ itself opens about two bridges, they change by +0.0 ± 0.2 and +0.0 ± 0.3.\nThickness added to the stack with no layer: +2.38 ± 0.02 Å. The melt was held 2.42 Å taller, by an assumed 33.4 Å³ for each added cation with its oxygen, so this thickness mostly repeats an input.\nGap of the whole slab: 4.94 ± 0.07 eV, against 5.09 in the blank. It is r²SCAN's mean of 3.90 eV, plus the 1.04 eV that HSE06 adds in 4 of the cells.\nIn r²SCAN the highest filled state lies 94% on O, with 34% in the two unmelted outer layers. In r²SCAN the lowest empty state lies 40% on O, 34% on Hf, 19% on Sc, with 45% in the two unmelted outer layers. A state's shares are as our DFT code divides it among the atoms, and another division would give other shares.\nEnergy to take in a cation from BaO (space group 225, relaxed in r²SCAN in VASP) and Sc₂O₃ (space group 206, relaxed in r²SCAN in VASP): −0.34 ± 0.03 eV. It includes what the fast quench leaves in the glass.\nr²SCAN's root mean square force on the melted atoms was 0.20 eV/Å before it relaxed them. The largest force left in a cell has a median of 0.10 eV/Å, and is at most 3.21.", "run_times": ["melt and quench of 2 cells with the learned potential PET-MAD, 64 runs (163 atoms): 2,089 to 5,390 s each on 4 vCPUs (AMD EPYC, Intel Xeon).", "r²SCAN relaxation in our DFT code, 128 runs (163 atoms): 116 to 1,160 s each on 16 vCPUs (AMD EPYC, Intel Xeon).", "HSE06 single point in our DFT code, 4 runs (163 atoms): 442 to 1,558 s each on 16 vCPUs (AMD EPYC, Intel Xeon)."]}